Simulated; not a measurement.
{"formula": "ZnSiN2", "space_group": "Pna2_1", "property": "point defect", "of": {"defect": "N on Zn's site"}, "method": {"name": "DD-RSH-CAM supercell at one k-point, with the atoms relaxed from where r²SCAN left them after a search in PBEsol, and corrected for its size, with r²SCAN's changes of energy in a larger supercell of 160 atoms", "program": "VASP 6.6.1, with our DFT code for the band gap and the permittivities, and pydefect 0.10.1 for the correction", "known_error": "This sort of defect wasn't checked systematically, but donors' levels deeper than 0.1 eV were 0.4 eV from measured ones on average, and anion vacancies' 0.2 eV; those tests had no larger supercell and no relaxation in the hybrid."}, "notes": ["Charges from +3 to −3 were calculated, in a supercell of 64 atoms whose images lie 9.6 Å apart. There, at one mean-value k-point, away from Γ, VASP relaxed 44 defect structures with PBEsol, and then, with r²SCAN, the best at each charge that the defect held. A relaxation stops, often at its first step in the second functional, once it is predicted to gain under 4 meV more in the first or 8 meV in the second, and that gain is counted. One that runs out of steps may have up to 50 meV left. The size correction (after Kumagai and Oba) uses a static permittivity of 9.0 to 9.8 by axis.", "Each charge's spin was chosen at a k-point that splits degenerate levels, and in PBEsol unless another came close there, so a higher one may be the true one. Only the nearest neighbours are listed, so longer bonds may be left out.", "The remaining notes are on the crystal's structure and ground state.", "The gap in r²SCAN is typically 20 to 30% too narrow, by our tests."], "structure": {"cell": {"a": 5.235, "b": 6.254, "c": 5.022}, "sites": [["Zn", "4a", 0.0836, 0.1245, 0], ["Si", "4a", 0.0727, 0.6251, 0.001], ["N", "4a", 0.0555, 0.5988, 0.3469], ["N", "4a", 0.1077, 0.1519, 0.4055]], "relaxed_in": "r²SCAN", "starting_structure": "a calculated one from the Materials Project"}, "values": {"host_band_gap_eV": 5.49, "stable_charges": [2, 1, 0, -1, -2, -3], "transition_levels": [{"charges": "+2/+1", "above_valence_band_eV": 1.27, "below_conduction_band_eV": 4.22}, {"charges": "+1/0", "above_valence_band_eV": 2.29, "below_conduction_band_eV": 3.2}, {"charges": "0/-1", "above_valence_band_eV": 2.67, "below_conduction_band_eV": 2.82}, {"charges": "-1/-2", "above_valence_band_eV": 4.39, "below_conduction_band_eV": 1.1}, {"charges": "-2/-3", "above_valence_band_eV": 4.71, "below_conduction_band_eV": 0.78}]}, "ground_state": {"method": "r²SCAN", "program": "our DFT code", "energy_above_hull_meV_per_atom": 0, "magnetic_order": "none"}, "notes_on_the_results": {"notes": ["VASP then relaxed the perfect cell and seven of the defect's structures in DD-RSH-CAM, on the same lattice. The perfect cell's atoms moved by up to 0.02 Å, which gained 0.09 eV, and the defect's structures were given the same moves beforehand. The valence-band top is the perfect cell's highest level, moved by r²SCAN's step from its k-point to the true top. The gap of 5.49 eV is DD-RSH-CAM's by our DFT code on r²SCAN's structure, less the 0.06 eV by which relaxing narrowed it at the cell's k-point. DD-RSH-CAM's share of exact exchange falls from 100% at short range to 21% at long range, which is the inverse of the crystal's electronic permittivity, and is half way between at 0.3 Å.", "With r²SCAN, VASP also relaxed the states that are stable or nearly so in a larger supercell, of 160 atoms whose images lie 12.5 Å apart, and corrected them likewise. That changed their energies by +0.05 eV at +2, +0.11 eV at +1, +0.08 eV at 0, +0.03 eV at −1, +0.07 eV at −2 and +0.16 eV at −3. DD-RSH-CAM wasn't run in that cell, and its energies at those charges are given the same changes.", "As the Fermi level rises through the gap, the defect's charge goes from +2 to +1, then 0, then −1, then −2, then −3. (+2/+1) lies 1.27 eV above the valence-band top and 4.22 eV below the conduction-band bottom. (+1/0) lies 2.29 eV above the valence-band top and 3.20 eV below the conduction-band bottom. (0/−1) lies 2.67 eV above the valence-band top and 2.82 eV below the conduction-band bottom. (−1/−2) lies 4.39 eV above the valence-band top and 1.10 eV below the conduction-band bottom. (−2/−3) lies 4.71 eV above the valence-band top and 0.78 eV below the conduction-band bottom.", "Counting from the valence-band top, the study from r²SCAN's energies, in HSE06's gap of 4.9 eV, has (+2/+1) at 0.85 eV; (+1/0) at 1.95 eV; (0/−1) at 2.23 eV; (−1/−2) at 3.72 eV; (−2/−3) at 4.09 eV. That puts (+2/+1) 4.00 eV, (+1/0) 2.90 eV, (0/−1) 2.62 eV, (−1/−2) 1.13 eV and (−2/−3) 0.76 eV below HSE06's conduction-band bottom.", "At a charge of +2, with one unpaired electron and 69% of the atoms' spin on one N, it has 2 N at 1.31 Å, where Zn had 4 N at 2.04 to 2.06 Å (of which 2 N are now 2.69 to 3.02 Å away), and lies 1.0 Å off the site. At a charge of +1, it has 2 N at 1.31 Å, where Zn had 4 N at 2.04 to 2.06 Å (of which 2 N are now 2.77 to 3.17 Å away), and lies 1.1 Å off the site. At a charge of 0, with one unpaired electron and 66% of the atoms' spin on one N, it has 2 N at 1.40 to 1.44 Å, where Zn had 4 N at 2.04 to 2.06 Å (of which 2 N are now 2.72 to 3.20 Å away), and lies 1.1 Å off the site. At a charge of −1, with two unpaired electrons and 79% of the atoms' spin on one N, it has 1 N at 1.35 Å, where Zn had 4 N at 2.04 to 2.06 Å (of which 3 N are now 2.60 to 2.64 Å away), and lies 0.8 Å off the site. At a charge of −2, with one unpaired electron and 72% of the atoms' spin on one N, it has 1 N at 1.42 Å, where Zn had 4 N at 2.04 to 2.06 Å (of which 3 N are now 2.50 to 3.19 Å away), and lies 1.3 Å off the site.", "At a charge of +3 it can rearrange, but the best such structure that was found misses being stable by 0.07 eV where it comes nearest: it has 3 N at 1.31 to 1.40 Å, where Zn had 4 N at 2.04 to 2.06 Å (of which 1 N is now 2.90 Å away), and lies 0.7 Å off the site, and one N atom has moved 0.8 Å towards the defect's site.", "The defect's own relaxation in DD-RSH-CAM gained 0.23 eV at +3, 0.15 eV at +2, 0.10 eV at +1, 0.09 eV at 0, 0.04 eV at −1, 0.05 eV at −2 and 0.02 eV at −3.", "At a charge of 0 the defect can capture an electron from the conduction-band bottom, which frees 2.82 eV. Its luminescence isn't settled, since with the atoms held the charge of −1 didn't stay on the defect, so these numbers are only for information. The atoms then move, by 7.4 amu^½ Å in mass-weighted distance, and give 3.40 eV to phonons, which is more than that, so it gives off no light. Of that relaxation, 0.11 eV is the correction for the cell's size, mostly for the ions' polarisation beyond it. The motion and its forces are only those within the cell. By the forces that set off that motion, the phonons' mean energy is 18 meV, and so the Huang–Rhys factor is 191. The two states' parabolas cross 0.02 eV up, which is the classical barrier to capture without light. Any error in DD-RSH-CAM's gap passes into these energies."]}, "run_times": {"this_property": ["Our DFT code, r²SCAN DFPT permittivity and Born charges with their ground state (16 atoms, 72 k-points, further k-points of its own for the field's response): 11 s on 16 vCPUs (AMD EPYC).", "Our DFT code, RPA@r²SCAN dielectric matrix at one q-point with its ground state (16 atoms, 4 k-points, 686 empty bands, 150 eV screening cutoff): 15 s on 16 vCPUs (AMD EPYC).", "Our DFT code, DD-RSH-CAM single point (16 atoms, 36 k-points): 24 s on 16 vCPUs (AMD EPYC).", "Our DFT code, DD-RSH-CAM's screened stand-in single point with band energies (16 atoms, 36 k-points, bands at 8 k-points): 1.9 min on 16 vCPUs (Intel Xeon).", "Our DFT code, r²SCAN single point (16 atoms, 72 k-points): 8 s on 4 vCPUs (Intel Xeon 6975P-C).", "Our DFT code, HSE06 single point with band energies (16 atoms, 36 k-points, bands at 8 k-points): 66 s on 16 vCPUs (AMD EPYC).", "Our DFT code, r²SCAN single point with band energies (16 atoms, 108 k-points, bands at 4 k-points): 10 s on 4 vCPUs (AMD EPYC).", "Our DFT code, r²SCAN DFPT Γ-point phonons, permittivity and Born charges with their ground state (16 atoms, 72 k-points, further k-points of its own for the field's response): 4 s on one H100 GPU.", "pydefect, finite-size charge corrections, 59 runs: 2 to 4 s each on 4 vCPUs, summing to 2.1 min.", "Its runs, timed or not, include those on the perfect crystal, and the semilocal search for the defect's structures."]}}